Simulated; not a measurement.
{"formula": "VCo7", "space_group": "P-6m2", "property": "Bader charges", "method": {"name": "r²SCAN, with Bader's analysis of the density", "program": "our DFT code", "known_error": "In our tests on over 100 crystals, our DFT code's and VASP's mean charges of an element differed by 0.01 e in the median, and by about 0.3 e at most, in perchlorates, where our DFT code's match a calculation with all the electrons."}, "notes": ["Sites are numbered by element in the order of the structure's list, and are given only where an element's atoms differ by 0.05 e or more.", "A Bader charge is not an oxidation state: in a salt it's usually smaller, and in an alloy it also counts how the atoms share the space.", "Our own script averages the atoms' charges, and gives any maximum of the density on a bond between two like atoms of a non-metal or metalloid to those atoms.", "Electrons between the atoms, as in an electride, count as an atom's unless the density has a maximum there.", "The remaining notes are on the crystal's structure and ground state.", "r²SCAN puts the magnetic metals Cr, Fe and Co too low in energy beside many of their compounds, so one that has been made can seem unstable, most of all where that element is among its competing phases.", "r²SCAN can give a metal moments that are too large, or that the real one lacks, and can choose the wrong order."], "values": {"mean_charges_e": {"V": 1.05, "Co": -0.15}, "charges_of_unlike_sites_e": {"Co1": 0.06, "Co2": -0.18, "Co3": -0.19}, "mean_basin_volumes_Å3": {"V": 9.2, "Co": 11.1}}, "structure": {"cell": {"a": 4.993, "c": 4.021}, "sites": [["V", "1a", 0, 0, 0], ["Co", "1d", "1/3", "2/3", 0.5], ["Co", "3j", 0.4995, 0.5005, 0], ["Co", "3k", 0.8299, 0.1701, 0.5]], "relaxed_in": "r²SCAN", "starting_structure": "a calculated one from the Alexandria database"}, "ground_state": {"method": "r²SCAN", "program": "our DFT code", "energy_above_hull_meV_per_atom": 66, "magnetic_order": "ferrimagnetic"}, "run_times": {"this_property": ["Our DFT code, r²SCAN single point with Bader charges (8 atoms, 1,200 k-points, spin-polarised): 2.5 min on 4 vCPUs (AMD EPYC)."]}}